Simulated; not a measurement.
{"formula": "LiFePt6", "space_group": "Fm-3m", "property": "optical response and colour of a metal", "method": {"name": "r²SCAN", "program": "dft", "known_error": "In our tests on 21 metals, its reflectance near 633 nm missed the measured one by 4 percentage points in the median, but by 19 to 28 in copper, TiN and AuAl₂, and in an earlier test by 38 in VN."}, "notes": ["The spectrum is that of independent particles, without local fields or spin–orbit coupling. The free electrons' damping isn't calculated, but taken as 0.1 eV. The transitions between bands are smeared by 0.1 eV, and their lifetimes, which would smooth peaks and dips, are left out.", "A reflectance is a flat surface's at normal incidence, and the colour is that of its mirror reflection in daylight. They and ε are means over polarisations. The film is free-standing and has that mean ε, and the sunlight is AM1.5G. The sphere is far smaller than the wavelength, and a value for a range is a mean over photon energy.", "These are the figures of the magnetic order that is given, and can change much with that order. The plasma energy and colour can be far off if the moments are false.", "The lowest plasmon is taken as the first energy at which ε₁ rises through zero with an ε₂ under 2, or under 5 if that zero is sharp. The strongest peak of energy loss can lie far higher. Over 8 eV ε₁ often grazes zero, so the plasmon can be many eV wide, and another zero could have counted. Its energy hasn't been tested against measurement.", "The remaining notes are on the crystal's structure and ground state.", "r²SCAN can give a metal moments that are too large, or that the real one lacks, and can choose the wrong order."], "structure": {"cell": {"a": 7.732}, "sites": [["Li", "4a", 0, 0, 0], ["Fe", "4b", 0.5, 0.5, 0.5], ["Pt", "24d", 0, 0.25, 0.25]], "relaxed_in": "r²SCAN", "starting_structure": "a calculated one, made by putting other elements into a structure from the Materials Project or the Crystallography Open Database and relaxing it with the learned potential PET-OMat"}, "values": {"unscreened_plasma_energy_of_free_electrons_eV": 5.95, "lowest_plasmon_eV": 22.57, "interband_onset_eV": null, "reflectance_percent": {"450 nm": 67, "550 nm": 70, "633 nm": 70, "650 nm": 71}, "permittivity_at_633_nm": {"ε1": -15, "ε2": 29}, "interband_ε2": {"0.5 eV": 57, "0.75 eV": 51, "1 eV": 58, "1.25 eV": 49, "1.5 eV": 50, "2 eV": 28, "3 eV": 14, "5 eV": 5.1}, "plasmonic_quality_−ε1/ε2_at_633_nm": 0.53, "colour_CIELAB": {"L*": 87, "a*": -1, "b*": 2, "C*": 2}, "sunlight_absorbed_by_an_opaque_piece_percent": 28, "daylight_through_a_10_nm_film_percent": 14, "absorption_of_a_small_sphere_in_water_um2_per_um3": {"400 to 700 nm": 11, "700 to 1350 nm": 2.7}, "mean_interband_ε2_from_800_to_2500_nm": 53}, "ground_state": {"method": "r²SCAN", "program": "dft", "energy_above_hull_meV_per_atom": 0, "magnetic_order": "ferromagnetic"}, "notes_on_the_results": {"notes": ["The mean ε₁ first rises through zero at 7.71 eV, but with an ε₂ of 3.6 that is too damped to count as a plasmon. With such a loss a zero counts only if its width is under a fifth of its energy, and this one's width is 6.30 eV. The lowest zero that is sharp, or has little loss, is the plasmon at 22.57 eV.", "The mean ε₂ of the transitions between bands is already over 1 at 0.3 eV, the lowest energy that is looked at, so no onset is given. A clear window, in which it stays under 1 just above the plasmon, is looked for only where the plasmon lies under 5 eV.", "The absorption of a small sphere of it in water has no strong, clear peak between 0.5 and 5 eV, but rises to 104 μm² per μm³ by 5 eV. The sphere's plasmon needs ε₁ near −3.5 and a small ε₂."]}, "run_times": {"this_property": ["r²SCAN single point with independent-particle optics (8 atoms, 9×9×9 k-mesh, 139 bands, k·p interpolation between the k-points, spin-polarised): 2.6 min on 4 vCPUs (Intel Xeon)."]}}